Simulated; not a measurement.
{"formula": "Ag4ZnSn", "space_group": "P4/mmm", "property": "plasma frequency and Fermi velocity", "method": {"name": "r²SCAN", "program": "The DFT code and BoltzTraP2 26.3.1", "known_error": "In our tests on 28 metals, its plasma frequencies missed the measured ones by 13% in the median and were mostly too high, most of all in the magnets Fe and FeSn, at 1.7 and 2.6 times the measured."}, "notes": ["BoltzTraP2 interpolated the bands from 1144 irreducible k-points. The sums over the Fermi surface are at 300 K, without spin–orbit coupling. The plasma frequency is Drude's, unscreened. All electrons are taken to have one mean free path λ, which isn't calculated. Correlations that make electrons heavier are left out.", "The remaining notes are on the crystal's structure and ground state.", "r²SCAN puts grey tin, the reference for Sn, about 0.1 eV per atom too far below white tin, the metal (against the real difference in Mehl et al., arXiv:2010.07168). So a metal's formation energy can be about 0.1 eV too high for each Sn atom, as our fit to measured intermetallics also finds, with a wide scatter. That changes its energy above the hull only where elemental Sn is a competing phase."], "caution": "The crystal's structure or ground state is in some doubt; see the notes after the results.", "values": {"plasma_frequency_eV": 7.33, "rms_fermi_velocity_1e5_m_per_s": 12.2, "resistivity_times_mean_free_path_1e-16_ohm_m2": 11.7, "lowest_plasma_frequency_eV": 6.6, "highest_plasma_frequency_eV": 7.67, "resistivity_times_mean_free_path_along_best_axis_1e-16_ohm_m2": 10.6, "resistivity_times_mean_free_path_along_worst_axis_1e-16_ohm_m2": 14.6}, "structure": {"cell": {"a": 3.07, "c": 11.522}, "sites": [["Ag", "2g", 0, 0, 0.3054], ["Ag", "2h", 0.5, 0.5, 0.1395], ["Zn", "1a", 0, 0, 0], ["Sn", "1d", 0.5, 0.5, 0.5]], "relaxed_in": "r²SCAN", "starting_structure": "a calculated one from the Alexandria database"}, "ground_state": {"method": "r²SCAN", "program": "dft", "energy_above_hull_meV_per_atom": 59, "magnetic_order": "none"}, "notes_on_the_results": {"notes": ["The plasma frequency is 7.67 eV in the ab plane and 6.60 along c, with a root mean square of 7.33. On their own k-mesh, these sums have 0.25 states per eV and atom at the Fermi level.", "The resistivity times λ is 10.6 × 10⁻¹⁶ Ω m² in the ab plane and 14.6 along c, with a harmonic mean of 11.7.", "The remaining notes are on the crystal's structure and ground state.", "The crystal's relaxation moved far from the starting structure."]}, "run_times": {"this_property": ["r²SCAN single point with band energies, 5 runs (6 atoms, 392 k-points): from 12 s (bands at 84 k-points) to 25 s (bands at 320 k-points) on 4 vCPUs (AMD EPYC), summing to 97 s.", "r²SCAN single point with band energies, 2 runs (6 atoms, 392 k-points): 9 s (bands at 459 k-points) and 13 s (bands at 1,144 k-points) on 16 vCPUs (AMD EPYC).", "BoltzTraP2, band interpolation and Boltzmann transport, 4 runs (6 atoms, 4 bands): from 12 s (84 irreducible k-points) to 22 s (1,144 irreducible k-points) on 4 vCPUs (AMD EPYC), summing to 61 s.", "Together these used 16 vCPU-minutes."]}}